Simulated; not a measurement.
{"formula": "Ca3PdAs2", "space_group": "Pnma", "property": "relaxed structure and formation energy", "method": {"name": "r²SCAN", "program": "dft", "known_error": "On compounds other than oxides and halides in our tests, it missed measured formation enthalpies by 0.06 eV per atom and volumes by 1.6% on average. Its competing phases and elements may have used any of our builds. Put on one zero, their energies agreed within 0.13 meV per atom in nine of ten, but about one magnetic run in fifty ended in another state."}, "notes": ["A learned potential took the relaxation's first steps, and DFT finished it. No distortion of lower symmetry was looked for, except any that an order of spins or orbitals brings, so the crystal may be unstable against one.", "The hull is built from a list of measured and predicted phases of these elements, in the same method. Most of those were relaxed by a learned potential and then loosely by DFT, which in a few left the potential's cell as it was.", "In our tests the cohesive energies of 22 transition metals missed by 0.4 eV per atom on average, and a compound carries its elements' errors in proportion.", "A label such as Ca1 counts that element's sites, in the structure's order.", "The formation energy is relative to fcc Ca, fcc Pd (ferromagnetic in r²SCAN, unlike the real metal; the moments lower that metal by about 10 meV per Pd atom) and black As (not its usual form).", "Our list of phases has no other structure of this formula, so none was compared."], "caution": "Some of these results are doubtful; see the notes after them.", "structure": {"cell": {"a": 11.633, "b": 4.336, "c": 11.465}, "sites": [["Ca", "4c", 0.053, 0.25, 0.1243], ["Ca", "4c", 0.2175, 0.25, 0.8072], ["Ca", "4c", 0.3796, 0.25, 0.0531], ["Pd", "4c", 0.1282, 0.25, 0.3681], ["As", "4c", 0.311, 0.25, 0.4963], ["As", "4c", 0.4887, 0.25, 0.8104]], "relaxed_in": "r²SCAN", "before_relaxation": {"source": "a calculated one from the Alexandria database", "space_group": "Pnma", "cell": {"a": 11.698, "b": 4.365, "c": 11.526}, "sites": [["Ca", "4c", 0.0534, 0.25, 0.1237], ["Ca", "4c", 0.2162, 0.25, 0.8076], ["Ca", "4c", 0.3797, 0.25, 0.0539], ["Pd", "4c", 0.1284, 0.25, 0.3683], ["As", "4c", 0.311, 0.25, 0.4972], ["As", "4c", 0.488, 0.25, 0.81]]}}, "values": {"formation_energy_eV_per_atom": -1.222, "energy_above_hull_meV_per_atom": 0, "cohesive_energy_eV_per_atom": 3.9, "band_gap_eV": 0.4, "gap_is_direct": false, "least_direct_gap_eV": 0.44, "density_g_per_cm3": 4.32, "volume_Å3_per_atom": 24.1, "magnetic_order": "none", "dimensions_of_bonding": 3, "is_polar": false, "nearest_neighbours_Å": {"Pd–As": 2.58, "Ca–Pd": 2.9}, "neighbours": {"Ca1": "1 Pd at 2.93 Å, 5 As (2 at 3.06, 2 at 3.08 and 1 at 3.14 Å) and 5 Ca (2 at 3.79, 1 at 3.89 and 2 at 3.90 Å)", "Ca2": "2 Pd at 2.90 Å, 5 As (4 at 2.98 to 3.16 and 1 at 3.73 Å) and 5 Ca (1 at 3.39, 2 at 3.80 and 2 at 3.90 Å)", "Ca3": "3 Pd at 3.03 Å, 5 As (1 at 3.06, 2 at 3.08 and 2 at 3.17 Å) and 6 Ca at 3.39 to 3.89 Å", "Pd": "3 As (1 at 2.58 and 2 at 2.64 Å) and 6 Ca (2 at 2.90, 1 at 2.93 and 3 at 3.03 Å)", "As1": "1 Pd at 2.58 Å and 8 Ca (7 at 3.06 to 3.17 and 1 at 3.73 Å)", "As2": "2 Pd at 2.64 Å (110° apart) and 7 Ca at 2.98 to 3.16 Å"}, "lowest_mixture_of_other_formulas": [{"formula": "Ca3As2", "space_group": "Pnma", "share_of_atoms": 0.625, "formation_energy_eV_per_atom": -1.376, "structure_is_from": "our own calculations"}, {"formula": "CaPdAs", "space_group": "P-6m2", "share_of_atoms": 0.25, "formation_energy_eV_per_atom": -1.058, "structure_is_by_analogy": true}, {"formula": "CaPd2", "space_group": "Fd-3m", "share_of_atoms": 0.125, "formation_energy_eV_per_atom": -0.716, "structure_is_from": "the Materials Project"}], "energy_above_that_mixture_meV_per_atom": -8}, "notes_on_the_results": {"notes": ["With a gap as narrow as this crystal's, r²SCAN can put the wrong valley lowest, as it does in Ge.", "Through its 5 As, Ca1 shares edges with 11 Ca and 1 Pd, and corners with 11 Ca (Ca–As–Ca 124 to 158°) and 5 Pd. Through its 5 As, Ca2 shares a face with 1 Ca, edges with 7 Ca and 2 Pd, and corners with 16 Ca (Ca–As–Ca 89 to 153°) and 3 Pd. Through its 5 As, Ca3 shares a face with 1 Ca, edges with 8 Ca and 3 Pd, and corners with 13 Ca (Ca–As–Ca 120 to 158°) and 2 Pd. Through its 3 As, Pd shares edges with 6 Ca, and corners with 10 Ca and 2 Pd (Pd–As–Pd 110°).", "The relaxed crystal is itself among the listed phases, one from Alexandria.", "No moments survive from a start with parallel spins.", "The band gap is indirect, from a point near k = (0, 0, 0.25) to a point near k = (0.38, 0, 0). At their nearest, the two edges' k-points lie 0.25 Å⁻¹ apart. The least direct gap lies at a point near k = (0, 0, 0.14). Here k is in the reciprocal axes of the conventional cell.", "In r²SCAN, a gap as narrow as this crystal's is often half the real one, or less."]}, "run_times": {"relaxation_and_ground_state": ["The learned potential PET-MAD, first guess at the structure, which DFT may not use (24 atoms): 13 s on 4 vCPUs (AMD EPYC).", "r²SCAN single point (24 atoms, 20 k-points, spin-polarised): 36 s on 4 vCPUs (Intel Xeon).", "r²SCAN single point, 2 runs (24 atoms): 12 s (84 k-points) and 21 s (96 k-points) on 16 vCPUs.", "r²SCAN relaxation (24 atoms, 32 k-points, 5 steps): 15 s on 16 vCPUs (AMD EPYC).", "r²SCAN single point with band energies, 3 runs (24 atoms, 40 k-points): from 9 s (bands at 8 k-points) to 27 s (bands at 49 k-points) on 16 vCPUs, summing to 55 s.", "Together these used 31 vCPU-minutes."]}}